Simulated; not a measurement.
{"formula": "Sc4MgNi5", "space_group": "P4/mmm", "property": "Bader charges", "method": {"name": "r²SCAN, with Bader's analysis of the density", "program": "our DFT code", "known_error": "In our tests on over 100 crystals, our DFT code's and VASP's mean charges of an element differed by 0.01 e in the median, and by about 0.3 e at most, in perchlorates, where our DFT code's match a calculation with all the electrons."}, "notes": ["Sites are numbered by element in the order of the structure's list, and are given only where an element's atoms differ by 0.05 e or more.", "A Bader charge is not an oxidation state: in a salt it's usually smaller, and in an alloy it also counts how the atoms share the space.", "Our own script averages the atoms' charges, and gives any maximum of the density on a bond between two like atoms of a non-metal or metalloid to those atoms.", "Electrons between the atoms, as in an electride, count as an atom's unless the density has a maximum there."], "structure": {"cell": {"a": 3.133, "c": 15.526}, "sites": [["Sc", "2g", 0, 0, 0.1942], ["Sc", "2g", 0, 0, 0.3979], ["Mg", "1a", 0, 0, 0], ["Ni", "1d", 0.5, 0.5, 0.5], ["Ni", "2h", 0.5, 0.5, 0.0974], ["Ni", "2h", 0.5, 0.5, 0.2957]], "relaxed_in": "r²SCAN", "starting_structure": "a calculated one from the Alexandria database"}, "values": {"mean_charges_e": {"Sc": 1.48, "Mg": 1.55, "Ni": -1.49}, "charges_of_unlike_sites_e": {"Ni1": -1.47, "Ni2": -1.55, "Ni3": -1.45}, "mean_basin_volumes_Å3": {"Sc": 10.7, "Mg": 5.7, "Ni": 20.8}}, "ground_state": {"method": "r²SCAN", "program": "our DFT code", "energy_above_hull_meV_per_atom": 31, "magnetic_order": "none"}, "run_times": {"this_property": ["Our DFT code, r²SCAN single point with Bader charges (10 atoms, 576 k-points): 30 s on 4 vCPUs (AMD EPYC)."]}}